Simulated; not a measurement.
{"formula": "Nb6MoFe", "space_group": "I4/mmm", "property": "magnetic ground state among collinear orders", "method": {"name": "r²SCAN", "program": "dft", "known_error": "On metals of V to Ni other than oxides and halides in our tests, it told rightly whether a magnet has a net moment or is an antiferromagnet in 82 of 96, made strong magnets' net moments 14% too large on average, and gave moments to 13 of 22 that have no magnetic order. Its competing phases and elements may have used any of our builds. Put on one zero, their energies agreed within 0.13 meV per atom in nine of ten, but about one magnetic run in fifty ended in another state."}, "notes": ["The moments are spins alone, and a site's is that within a sphere whose radius is about 0.4 of its atom's shortest bond.", "A label such as Nb1 counts that element's sites, in the structure's order.", "r²SCAN puts the magnetic metals Cr, Fe and Co too low in energy beside many of their compounds, so one that has been made can seem unstable, most of all where that element is among its competing phases.", "Plain r²SCAN's moments in the antiferromagnetic metals that we tested were about right where the measured ones are large, but 1 to 2 μB too high where those are about 2 μB or less. Plain r²SCAN also gives moments, small or large, to many metals that have no magnetic order."], "caution": "Some of these results are doubtful; see the notes after them.", "structure": {"cell": {"a": 4.55, "c": 13.03}, "sites": [["Nb", "4e", 0, 0, 0.2489], ["Nb", "8g", 0, 0.5, 0.1197], ["Mo", "2a", 0, 0, 0], ["Fe", "2b", 0, 0, 0.5]], "relaxed_in": "r²SCAN", "starting_structure": "a calculated one from the Alexandria database"}, "values": {"magnetic_order": "antiferromagnetic", "kind_of_order_is_decided_in_this_method": true, "net_moment_μB_per_formula_unit": 0.0, "site_moments_μB": {"Nb1": [0.07, -0.07], "Fe": [2.14, -2.14]}, "list_of_orders": [{"order": "the ground state's order (spins opposed in all of the Fe–Fe pairs at 4.55 Å and half at 7.28 Å)", "energy_meV_per_magnetic_atom": -5.8}, {"order": "parallel spins", "energy_meV_per_magnetic_atom": 0}, {"order": "spins opposed in none of the Fe–Fe pairs at 4.55 Å and all at 7.28 Å", "energy_meV_per_magnetic_atom": 0.5}, {"order": "spins opposed in 3/4 of the Fe–Fe pairs at 4.55 Å and half at 7.28 Å", "energy_meV_per_magnetic_atom": 18.4}]}, "ground_state": {"method": "r²SCAN", "program": "dft", "energy_above_hull_meV_per_atom": 47}, "notes_on_the_results": {"notes": ["By their coarse meshes of k-points, the list's energies can be several meV off.", "Spins are opposed in all of the Fe–Fe pairs at 4.55 Å and in none at 6.43 Å. The spins form alternating (110) layers, 3.2 Å apart.", "This is the lowest state found from ten collinear starts. The list's distances and energies, per Fe, are from rougher runs with fewer k-points, on the structure relaxed from parallel spins. With the two compared states relaxed and with the full k-points, this state lies 8.5 meV per Fe below parallel spins. The list leaves out further states, from +45 up."]}}